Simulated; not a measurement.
{"formula": "C6H6ClN5", "space_group": "P2_1", "property": "relaxed structure and formation energy", "method": {"name": "r²SCAN+rVV10", "program": "dft", "known_error": "On molecular and organic crystals with hydrogen in our tests, none with a Hubbard U, it put 14 formation energies 0.1 eV per atom below their measured enthalpies, and made volumes 5% too small, on average. Its competing phases and elements may have used any of our builds. Put on one zero, their energies agreed within 0.13 meV per atom in nine of ten, but about one magnetic run in fifty ended in another state."}, "notes": ["The hull is built from a list of measured and predicted phases of these elements, in the same method. Most of those were relaxed by a learned potential and then loosely by DFT, which in a few left the potential's cell as it was.", "The formation energy leaves out zero-point energy, which matters with so much hydrogen, and in our tests those of compounds rich in N–H bonds lay 0.06 to 0.19 eV per atom below their measured enthalpies.", "The cohesive energy is relative to free atoms, and not to free molecules.", "An organic compound can lie far above the hull and still keep, since its bonds change only over high barriers.", "The groups are judged by their atoms' distances, and leave out bonds to metals.", "A label such as C1 counts that element's sites, in the structure's order.", "The formation energy is relative to graphite, H₂ molecules, N₂ molecules and Cl₂ molecules.", "Our list of phases has no other structure of this formula, so none was compared.", "In a crystal of molecules, the gap in r²SCAN+rVV10 was typically 35 to 45% narrower than by G₀W₀ in our tests."], "structure": {"cell": {"a": 4.749, "b": 7.603, "c": 10.567, "beta": 90.74}, "sites": [["C", "2a", -0.0027, 0, 0.1811], ["C", "2a", 0.0682, 0.1639, 0.136], ["C", "2a", 0.0895, 0.7596, 0.3365], ["C", "2a", 0.1462, 0.9326, 0.2852], ["C", "2a", 0.3587, 0.0333, 0.3421], ["C", "2a", 0.4183, 0.1968, 0.2939], ["H", "2a", 0.0374, 0.723, 0.9448], ["H", "2a", 0.1703, 0.4277, 0.8663], ["H", "2a", 0.2676, 0.1545, 0.773], ["H", "2a", 0.3288, 0.3793, 0.1553], ["H", "2a", 0.4219, 0.7831, 0.6664], ["H", "2a", 0.4755, 0.9845, 0.4233], ["N", "2a", 0.0908, 0.0013, 0.6337], ["N", "2a", 0.1147, 0.1489, 0.7005], ["N", "2a", 0.1232, 0.5226, 0.4429], ["N", "2a", 0.2394, 0.6814, 0.4273], ["N", "2a", 0.274, 0.2564, 0.1927], ["Cl", "2a", 0.4534, 0.615, 0.0886]], "relaxed_in": "r²SCAN+rVV10", "before_relaxation": {"source": "a measured one from the Crystallography Open Database", "space_group": "P2_1", "cell": {"a": 4.855, "b": 7.586, "c": 10.884, "beta": 92.88}, "sites": [["C", "2a", 0.0024, 0, 0.1794], ["C", "2a", 0.0724, 0.1619, 0.1351], ["C", "2a", 0.0897, 0.7619, 0.3352], ["C", "2a", 0.1467, 0.9348, 0.2836], ["C", "2a", 0.3551, 0.0371, 0.3395], ["C", "2a", 0.4159, 0.1979, 0.2917], ["H", "2a", 0.0225, 0.7071, 0.9343], ["H", "2a", 0.1389, 0.4346, 0.8593], ["H", "2a", 0.2322, 0.1715, 0.7604], ["H", "2a", 0.3175, 0.3561, 0.1604], ["H", "2a", 0.4459, 0.7672, 0.6708], ["H", "2a", 0.4528, 0.9959, 0.4094], ["N", "2a", 0.0907, 0.0043, 0.6347], ["N", "2a", 0.11, 0.1515, 0.7022], ["N", "2a", 0.1191, 0.5275, 0.444], ["N", "2a", 0.2348, 0.6873, 0.4269], ["N", "2a", 0.2754, 0.2555, 0.1906], ["Cl", "2a", 0.4529, 0.614, 0.0903]]}}, "values": {"formation_energy_eV_per_atom": -0.029, "energy_above_hull_meV_per_atom": 275, "cohesive_energy_eV_per_atom": 4.78, "band_gap_eV": 3.04, "gap_is_direct": false, "least_direct_gap_eV": 3.06, "density_g_per_cm3": 1.6, "volume_Å3_per_atom": 10.6, "magnetic_order": "none", "covalent_groups_of_non_metals_per_formula_unit": {"C6H6N5": 1}, "dimensions_of_bonding": 0, "is_polar": true, "nearest_neighbours_Å": {"H–N": 1.05, "C–H": 1.08, "N–N": 1.3, "C–N": 1.33, "C–C": 1.37, "H–Cl": 1.98}, "neighbours": {"C1 and C5": "1 H at 1.08 Å and 2 C at 1.37 to 1.40 Å (C–C–C 119°)", "C2 and C6": "1 H at 1.08 Å, 1 N at 1.34 Å and 1 C at 1.37 to 1.38 Å (N–C–C 120°)", "C3": "2 N at 1.33 and 1.34 Å and 1 C at 1.45 Å", "C4": "3 C (2 at 1.40 and 1 at 1.45 Å)", "H1, H2, H5 and H6": "1 C at 1.08 Å", "H3": "1 N at 1.05 Å, facing 1 Cl at 1.98 Å (N–H···Cl 169°)", "H4": "1 N at 1.05 Å, facing 1 Cl at 2.02 Å (N–H···Cl 177°)", "N1 and N3": "2 N at 1.30 to 1.34 Å (107 to 111° apart)", "N2": "1 H at 1.05 Å, 1 N at 1.33 Å and 1 C at 1.34 Å (N–N–C 109°)", "N4": "1 C at 1.33 Å and 1 N at 1.34 Å (C–N–N 106°)", "N5": "1 H at 1.05 Å and 2 C at 1.34 Å (C–N–C 123°)", "Cl": "2 H at 1.98 and 2.02 Å (94° apart)"}, "lowest_mixture_of_other_formulas": [{"formula": "NH4Cl", "space_group": "P-43m", "share_of_atoms": 0.333, "formation_energy_eV_per_atom": -0.706, "structure_is_from": "the Materials Project"}, {"formula": "C3H6N6", "space_group": "P2_1/c", "share_of_atoms": 0.278, "formation_energy_eV_per_atom": -0.23}, {"formula": "C", "share_of_atoms": 0.278}, {"formula": "N2", "space_group": "P4_2/mnm", "share_of_atoms": 0.111, "formation_energy_eV_per_atom": -0.047, "structure_is_from": "the Materials Project"}], "energy_above_that_mixture_meV_per_atom": 275}, "measured": ["Measured at 298 K: a = 4.855 Å, b = 7.586 Å, c = 10.884 Å and β = 92.88° (Zhang, Acta Crystallographica E, 2010; COD 2228619). The relaxed volume is 4.7% smaller. In the measured cell, the relaxed fractional coordinates put every atom but H within 0.04 Å of its measured place, and every H within 0.25 Å. A measured place of H is often rough, above all where it was found with X-rays, which hardly see H and put it too near the atom that it is bonded to.", "Measured: volume 11.12 Å³/atom (298 K, diffraction)."], "notes_on_the_results": {"notes": ["DFT reaches this structure both by itself and after a learned potential has taken the relaxation's first steps. No distortion of lower symmetry was looked for, except any that an order of spins or orbitals brings, so the crystal may be unstable against one.", "The strongest bonds, judged by their lengths, form separate C₆H₆N₅ groups and single Cl atoms, and the shortest contact between those is H–Cl at 1.98 Å. Between atoms other than H it is N–Cl at 3.02 Å.", "The relaxed crystal is itself among the listed phases, and the Materials Project or the COD lists a sample in its space group.", "No moments survive from a start with parallel spins.", "The band gap is indirect, from Γ to the zone-boundary point k = (0.5, 0, 0). The least direct gap lies at the zone-boundary point k = (0.5, 0, −0.5). Here k is in the reciprocal axes of the conventional cell."]}, "run_times": {"relaxation_and_ground_state": ["The learned potential PET-MAD, first guess at the structure, which DFT may not use (36 atoms): 26 s on 4 vCPUs (Intel Xeon).", "r²SCAN+rVV10 single point, 2 runs (36 atoms, 30 k-points, spin-polarised): 10 to 15 s each on 16 vCPUs (AMD EPYC).", "r²SCAN+rVV10 relaxation, 5 runs (36 atoms): from 11 s (20 k-points, 6 steps) to 22 s (30 k-points, 16 steps) on 16 vCPUs, summing to 72 s.", "r²SCAN+rVV10 single point with band energies, 2 runs (36 atoms, 30 k-points): 12 s (bands at 40 k-points) and 17 s (bands at 70 k-points) on 16 vCPUs (AMD EPYC).", "Together these used 35 vCPU-minutes."]}}